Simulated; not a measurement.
{"formula": "C4H6N14Ni", "space_group": "P-1", "property": "magnetic ground state among collinear orders", "method": {"name": "r²SCAN+rVV10", "program": "dft", "known_error": "On insulators without a U in our tests, it told rightly whether a magnet has a net moment or is an antiferromagnet in 124 of 135, missed measured ordered moments by 0.4 μB on average, and gave an order to 9 of 22 that really have none. Its competing phases and elements may have used one too. Put on one zero, their energies agreed within 0.13 meV per atom in nine of ten, but about one magnetic run in fifty ended in another state."}, "notes": ["The moments are spins alone, and a site's is that within a sphere whose radius is about 0.4 of its atom's shortest bond.", "A label such as Ni1 counts that element's sites, in the structure's order.", "r²SCAN makes azides too stable beside N₂. So an azide can seem stable though the real one would release energy by giving off N₂.", "Without a U, the gap in r²SCAN+rVV10 of a compound with moments on an open d shell can be several times too narrow."], "caution": "Some of these results are doubtful; see the notes after them.", "structure": {"cell": {"a": 6.519, "b": 8.875, "c": 9.25, "alpha": 75.61, "beta": 87.78, "gamma": 70.41}, "sites": [["Ni", "1a", 0, 0, 0], ["Ni", "1f", 0.5, 0, 0.5], ["C", "2i", 0.0176, 0.2259, 0.4282], ["C", "2i", 0.2228, 0.2474, 0.8751], ["C", "2i", 0.3238, 0.5264, 0.6579], ["C", "2i", 0.3872, 0.4763, 0.8237], ["N", "2i", 0.0521, 0.4681, 0.3547], ["N", "2i", 0.0916, 0.6136, 0.6248], ["N", "2i", 0.1272, 0.2644, 0.0964], ["N", "2i", 0.1115, 0.8906, 0.2217], ["N", "2i", 0.1273, 0.1835, 0.9905], ["N", "2i", 0.2181, 0.3747, 0.0486], ["N", "2i", 0.2257, 0.207, 0.44], ["N", "2i", 0.2415, 0.3595, 0.3933], ["N", "2i", 0.2636, 0.8904, 0.2854], ["N", "2i", 0.2782, 0.3663, 0.9094], ["N", "2i", 0.2959, 0.8659, 0.922], ["N", "2i", 0.3181, 0.881, 0.7931], ["N", "2i", 0.3363, 0.8895, 0.665], ["N", "2i", 0.419, 0.8803, 0.3527], ["H", "2i", 0.059, 0.8672, 0.55], ["H", "2i", 0.2525, 0.2107, 0.7716], ["H", "2i", 0.3428, 0.5828, 0.8715], ["H", "2i", 0.3681, 0.419, 0.611], ["H", "2i", 0.4106, 0.6088, 0.6026], ["H", "2i", 0.4364, 0.5861, 0.161]], "relaxed_in": "r²SCAN+rVV10", "starting_structure": "a measured one from the Crystallography Open Database"}, "values": {"magnetic_order": "ferromagnetic", "kind_of_order_is_decided_in_this_method": false, "net_moment_μB_per_formula_unit": 2.0, "magnetisation_T": 0.096, "site_moments_μB": {"Ni1": 1.57, "Ni2": 1.6, "N5": 0.03, "N7": 0.04, "N11": 0.03, "N13": 0.04, "N14": 0.04}, "list_of_orders": [{"order": "parallel spins", "energy_meV_per_magnetic_atom": 0}, {"order": "spins opposed in none of the Ni1–Ni2 pairs at 5.55 Å, none at 5.76 Å, none of the Ni1–Ni1 pairs at 6.52 Å and all of the Ni1–Ni2 pairs at 8.49 Å", "energy_meV_per_magnetic_atom": 0.0}, {"order": "spins opposed in all of the Ni1–Ni2 pairs at 5.55 Å, none at 5.76 Å, all of the Ni1–Ni1 pairs at 6.52 Å and none of the Ni1–Ni2 pairs at 8.49 Å", "energy_meV_per_magnetic_atom": 8.1}]}, "ground_state": {"method": "r²SCAN+rVV10", "program": "dft", "energy_above_hull_meV_per_atom": 362}, "notes_on_the_results": {"notes": ["By their coarse meshes of k-points, the list's energies can be several meV off.", "The magnetic order is undecided, since the lowest states are too close to rank with confidence. One of them has opposed spins and no net moment, and the values are for another.", "This is the lowest state found from 11 collinear starts. The list's distances and energies, per Ni, are from rougher runs with fewer k-points, on the structure relaxed from parallel spins. With the full k-points, and relaxed only where that promised a gain, the best other state lies within 0.1 meV per Ni of it. The list leaves out further states, from +8.1 up."]}}